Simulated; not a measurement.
{"formula": "SrY2Pd3", "space_group": "P4/mmm", "property": "Bader charges", "method": {"name": "r²SCAN, with Bader's analysis of the density", "program": "our DFT code", "known_error": "In our tests on over 100 crystals, our DFT code's and VASP's mean charges of an element differed by 0.01 e in the median, and by about 0.3 e at most, in perchlorates, where our DFT code's match a calculation with all the electrons."}, "notes": ["A Bader charge is not an oxidation state: in a salt it's usually smaller, and in an alloy it also counts how the atoms share the space.", "Our own script averages the atoms' charges, and gives any maximum of the density on a bond between two like atoms of a non-metal or metalloid to those atoms.", "Electrons between the atoms, as in an electride, count as an atom's unless the density has a maximum there."], "structure": {"cell": {"a": 3.558, "c": 10.819}, "sites": [["Sr", "1a", 0, 0, 0], ["Y", "2g", 0, 0, 0.3402], ["Pd", "1d", 0.5, 0.5, 0.5], ["Pd", "2h", 0.5, 0.5, 0.202]], "relaxed_in": "r²SCAN", "starting_structure": "a calculated one from the Alexandria database"}, "values": {"mean_charges_e": {"Sr": 1.28, "Y": 1.66, "Pd": -1.53}, "mean_basin_volumes_Å3": {"Sr": 19.8, "Y": 15.4, "Pd": 28.8}}, "ground_state": {"method": "r²SCAN", "program": "our DFT code", "energy_above_hull_meV_per_atom": 23, "magnetic_order": "none"}, "run_times": {"this_property": ["Our DFT code, r²SCAN single point with Bader charges (6 atoms, 600 k-points): 14 s on 4 vCPUs (AMD EPYC)."]}}